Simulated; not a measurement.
{"formula": "Co3(PO4)2", "space_group": "P2_1/c", "property": "dielectric response", "method": {"name": "r²SCAN+U (U = 2.3 eV on Co) finite displacements for the vibrations and the Born charges, by forces and Berry phases, and HSE06 perturbation theory for the electronic permittivity, at 0 K, in its magnetic order and averaged over that order's domains", "program": "dft", "known_error": "In our tests of this method on magnetic insulators in which HSE06 gave a value, most of them with a U, the electronic permittivity was typically 5% from the measured one (12 crystals, whose mean errors reached 10%), and the static one typically 7% (15, many measured at room temperature, whose mean errors reached 21%)."}, "notes": ["Perturbation theory here doesn't take r²SCAN with spin, so the electronic permittivity is HSE06's, on the same structure.", "The indices and the reflectance, at normal incidence, hold well below the gap and above the vibrations, and the polarisability is by Clausius and Mossotti's relation. A single permittivity is a mean over directions, and the single index and the reflectance follow from the mean electronic permittivity. The principal indices are listed lowest first, and the birefringence is their spread.", "Tensors have x along a and y in the plane of a and b, and a Born tensor is that of the atom at its site's listed position, with a row for each direction of the field. An element's sites are numbered in the structure's order.", "The listed frequencies are harmonic, at Γ and transverse, with each degenerate set given once. Stability away from Γ wasn't calculated.", "The remaining notes are on the crystal's structure and ground state.", "In our tests on oxides, the gap in r²SCAN with a U missed measured ones by 0.5 eV on average, and was about as often too wide as too narrow.", "r²SCAN+U can choose the wrong magnetic order, or give one to a crystal that really has none."], "caution": "The crystal's structure or ground state is in some doubt; see the notes after the results.", "values": {"static_permittivity": 7.07, "electronic_permittivity": 3.08, "ionic_permittivity": 4.0, "refractive_index": 1.75, "principal_refractive_indices": [1.7, 1.776, 1.786], "birefringence": 0.086, "reflectance_below_the_gap": 0.075, "electronic_polarisability_Å3_per_formula_unit": 14.2, "static_permittivity_tensor": [[6.63, 0, -0.45], [0, 7.99, 0], [-0.45, 0, 6.6]], "electronic_permittivity_tensor": [[3.01, 0, -0.15], [0, 3.15, 0], [-0.15, 0, 3.07]], "born_charges_e": [{"site": "Co1", "mean": 2.16, "tensor": [[1.88, -0.2, -0.43], [-0.07, 2.75, -0.08], [-0.54, 0.04, 1.84]]}, {"site": "Co2", "mean": 2.37, "tensor": [[2.44, -0.01, -0.03], [-0.12, 2.19, -0.01], [-0.01, -0.06, 2.47]]}, {"site": "P", "mean": 3.54, "tensor": [[3.38, 0.08, -0.42], [-0.18, 3.75, -0.03], [-0.34, 0.06, 3.48]]}, {"site": "O1", "mean": -1.79, "tensor": [[-2.02, 0.13, -0.25], [0.12, -1.74, 0.08], [-0.19, 0.05, -1.6]]}, {"site": "O2", "mean": -1.73, "tensor": [[-1.17, -0.28, 0.27], [-0.26, -2.61, -0.17], [0.26, -0.1, -1.41]]}, {"site": "O3", "mean": -1.69, "tensor": [[-1.27, 0.3, 0], [0.28, -1.46, -0.06], [0.04, -0.2, -2.34]]}, {"site": "O4", "mean": -1.78, "tensor": [[-2.31, -0.04, 0.64], [0.12, -1.51, 0.38], [0.5, 0.49, -1.52]]}], "infrared_active_frequencies_cm-1": [81, 123, 141, 143, 162, 176, 181, 197, 201, 205, 236, 241, 243, 269, 270, 313, 325, 328, 335, 345, 354, 427, 436, 497, 503, 519, 530, 571, 582, 607, 621, 895, 907, 954, 969, 1044, 1045, 1061, 1138], "permittivity_that_each_adds": [0.14, 0.0, 0.08, 0.0, 0.1, 0.02, 0.09, 0.0, 0.37, 0.01, 0.16, 0.06, 0.14, 0.64, 0.43, 0.09, 0.29, 0.12, 0.09, 0.02, 0.06, 0.04, 0.01, 0.0, 0.08, 0.0, 0.05, 0.13, 0.02, 0.13, 0.03, 0.14, 0.0, 0.06, 0.03, 0.15, 0.18, 0.03, 0.0], "other_optical_frequencies_cm-1": [108, 109, 119, 135, 158, 171, 175, 197, 224, 235, 239, 261, 271, 295, 296, 317, 321, 340, 384, 386, 476, 488, 545, 551, 601, 614, 619, 635, 896, 907, 954, 959, 1040, 1047, 1057, 1057], "highest_polar_longitudinal_frequency_cm-1": 1151}, "structure": {"cell": {"a": 5.942, "b": 4.758, "c": 10.297, "beta": 91.35}, "sites": [["Co", "2a", 0, 0, 0], ["Co", "4e", 0.2636, 0.0166, 0.7253], ["P", "4e", 0.2428, 0.5718, 0.9034], ["O", "4e", 0.0302, 0.7237, 0.8403], ["O", "4e", 0.2251, 0.2509, 0.8974], ["O", "4e", 0.25, 0.6854, 0.043], ["O", "4e", 0.4354, 0.6833, 0.8204]], "relaxed_in": "r²SCAN+U (U = 2.3 eV on Co)", "starting_structure": "a calculated one from the Materials Project"}, "ground_state": {"method": "r²SCAN+U", "program": "dft", "energy_above_hull_meV_per_atom": 5, "magnetic_order": "ferrimagnetic", "kind_of_order_is_decided_in_this_method": false}, "notes_on_the_results": {"notes": ["Of the 4.00 that the ions add to the mean permittivity, 0.64 comes from the vibration at 269 cm⁻¹ (kinetic energy 64% Co and 30% O), 0.43 from that at 270 cm⁻¹ (51% Co and 43% O) and 0.37 from that at 201 cm⁻¹ (61% Co and 32% O). The lowest vibration that adds 0.1 or more is at 81 cm⁻¹ (51% Co, 32% O and 17% P), and adds 0.14. The polar vibrations' mean frequency, weighted by what each adds and taken over inverse squares, is 237 cm⁻¹.", "The lowest optical vibration's kinetic energy is 51% Co, 32% O and 17% P, and the highest one's 57% O and 43% P.", "The structure's symmetry forbids piezoelectricity.", "For comparison, the crystal was relaxed again and calculated wholly in PBEsol, with a U of 3.32 eV on Co. Its volume there is 1.0% smaller. Its gap on the k-mesh is then 2.62 eV. That gives a mean electronic permittivity of 3.60 and a static one of 7.77, with the lowest vibration at 81 cm⁻¹. That relaxation, and any run in PBEsol with phonons or Berry phases, count in this record's times, but not in its values.", "The remaining notes are on the crystal's structure and ground state.", "The crystal lies 5 meV per atom above another structure of this formula, a measured one (COD 1536087) in space group P2_1/c too but with its atoms arranged differently.", "The magnetic order is undecided, since the lowest states are too close to rank with confidence.", "The gap depends on the order: in r²SCAN+U and on the same k-points, another state, with opposed spins and no net moment, has a gap that is 0.09 eV wider."]}, "run_times": {"this_property": ["r²SCAN+U finite-difference Γ-point phonons with their ground state (26 atoms, 36 k-points, spin-polarised): 28 min on 16 vCPUs (AMD EPYC).", "r²SCAN+U single point with Berry-phase polarisation, 79 runs (26 atoms, 60 k-points, spin-polarised): 35 to 68 s each on 16 vCPUs (AMD EPYC), summing to 63 min.", "HSE06 single point (26 atoms, 8 k-points, spin-polarised): 6.0 min on 16 vCPUs (AMD EPYC).", "HSE06 DFPT permittivity and Born charges with their ground state (26 atoms, 8 k-points, further k-points of its own for the field's response, spin-polarised): 7.4 min on 16 vCPUs (AMD EPYC).", "PBEsol+U single point, 2 runs (26 atoms, 36 k-points, spin-polarised): 37 to 39 s each on 4 vCPUs (AMD EPYC).", "PBEsol+U single point (26 atoms, 128 k-points, spin-polarised): 31 s on 16 vCPUs (AMD EPYC).", "PBEsol+U search for the lowest filling of the orbitals (26 atoms, 8 k-points, spin-polarised, light settings): 73 s on 4 vCPUs (AMD EPYC).", "PBEsol+U relaxation (26 atoms, 36 k-points, spin-polarised, 6 steps): 29 s on 16 vCPUs (AMD EPYC).", "PBEsol+U single point with band energies, 2 runs (26 atoms, 128 k-points, spin-polarised): 36 s (bands at 19 k-points) and 54 s (bands at 93 k-points) on 16 vCPUs (AMD EPYC).", "PBEsol+U DFPT Γ-point phonons, permittivity and Born charges with their ground state (26 atoms, 60 k-points, 240-point k-mesh for the field's response in a reduced basis, spin-polarised): 91 min on 16 vCPUs (AMD EPYC).", "Together these used 53 vCPU-hours."]}}